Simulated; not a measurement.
{"formula": "Cu3WO6", "space_group": "Pa-3", "property": "orbital make-up of the electronic states", "method": {"name": "r²SCAN+U (U = 3 eV on Cu and 3 eV on W), with Löwdin's projections of the states", "program": "our DFT code", "known_error": "In our tests on eleven compounds of Cr to Ni, VASP's U, which acts on other orbitals than our DFT code's, gave the d states 1 to 9 points more of the valence edge, in one made the lowest empty state another band's, and moved the d states' centre up by up to 0.4 eV and the anion's p down by up to 0.6 in the five where those were compared, while another choice of orbitals often changes a share by 10 to 60% of itself."}, "notes": ["Our DFT code projects the states on free atoms' orbitals, made orthogonal by Löwdin's method, and our own script averages over energy, so counts and shares are approximate.", "A shell's centre is the mean energy of the middle 80% of its filled states, over all its element's atoms, and its marks are the means around their 10% and 90% points. Its count includes its share of the bonds, so a formally empty shell has one too.", "What a shell has below the lowest energy that is counted, as in the 2s bands of N, O and F, is left out, so its count can be short.", "Energies are from the valence-band top, and states are counted down to −12 eV. A shell may have gaps between its marks, so its centre is a mean and needn't be a level. Weight in a distant band can pull a mark far out, and the centre too.", "The U lowers the filled states of the shell that it acts on and raises the empty ones, so these figures depend on its size.", "The shares of the highest filled and the lowest empty state are means over any states that are degenerate with them. Those within 0.3 eV can differ, since a flatter band nearby can outweigh that state.", "The rest of the states lies in shells that aren't named, such as most elements' outer s, or in no orbital, as between the atoms. Most metals' empty p shells aren't projected on, so their neighbours' counts and shares take in part of that weight.", "These states are calculated without spin–orbit coupling, which would split W 5d.", "The remaining notes are on the crystal's structure and ground state.", "In our tests on ten oxides and oxychlorides of divalent Cu, the gap in r²SCAN with a U missed measured ones by 0.4 eV on average, and was from 1.0 too narrow to 0.4 too wide.", "r²SCAN+U can choose the wrong magnetic order, or give one to a crystal that really has none."], "caution": "The crystal's structure or ground state is in some doubt; see the notes after the results.", "values": {"filled_shells": {"Cu 3d": {"electrons_per_atom": 9.2, "centre_eV": -3.2, "lower_mark_eV": -5.5, "upper_mark_eV": -1.2}, "W 5d": {"electrons_per_atom": 3.0, "centre_eV": -4.45, "lower_mark_eV": -6.1, "upper_mark_eV": -1.8}, "O 2p": {"electrons_per_atom": 5.0, "centre_eV": -3.06, "lower_mark_eV": -5.8, "upper_mark_eV": -0.7}}, "shares_within_0.3_eV_of_the_valence_band_top_percent": {"O 2p": 70, "Cu 3d": 25, "W 5d": 1, "the rest": 3}, "shares_within_0.3_eV_of_the_conduction_band_bottom_percent": {"Cu 3d": 65, "O 2p": 25, "W 5d": 4, "the rest": 6}, "shares_of_the_highest_filled_state_percent": {"O 2p": 70, "Cu 3d": 26, "W 5d": 2, "the rest": 3}, "shares_of_the_lowest_empty_state_percent": {"Cu 3d": 68, "O 2p": 21, "W 5d": 4, "the rest": 7}}, "structure": {"cell": {"a": 9.799}, "sites": [["Cu", "24d", 0.0965, 0.2495, 0.8598], ["W", "8c", 0.3834, 0.3834, 0.3834], ["O", "24d", 0.0383, 0.1949, 0.5565], ["O", "24d", 0.09, 0.7192, 0.697]], "relaxed_in": "r²SCAN+U (U = 3 eV on Cu and 3 eV on W)", "starting_structure": "a measured one from the Crystallography Open Database"}, "ground_state": {"method": "r²SCAN+U", "program": "our DFT code", "energy_above_hull_meV_per_atom": 21, "magnetic_order": "antiferromagnetic"}, "notes_on_the_results": {"notes": ["The remaining notes are on the crystal's structure and ground state.", "The electrons with a U may settle in several states, and this is the lowest that a search found in this cell."]}, "run_times": {"this_property": ["Our DFT code, r²SCAN+U single point with density of states (80 atoms, 3×3×3 k-mesh, 6×6×6 k-mesh for the density of states, spin-polarised): 14 min on 16 vCPUs (AMD EPYC)."]}}